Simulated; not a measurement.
{"formula": "K2ZnSn", "space_group": "Cmcm", "property": "relaxed structure and formation energy", "method": {"name": "r²SCAN", "program": "dft", "known_error": "On alloys and other crystals with few anions or none in our tests, it missed measured formation enthalpies by 0.05 eV per atom and volumes by 1.5% on average. Its competing phases and elements may have used any of our builds. Put on one zero, their energies agreed within 0.13 meV per atom in nine of ten, but about one magnetic run in fifty ended in another state."}, "notes": ["A learned potential took the relaxation's first steps, and DFT finished it. No distortion of lower symmetry was looked for, except any that an order of spins or orbitals brings, so the crystal may be unstable against one.", "The values with spin–orbit coupling rest on a further run, with no atom moved. All the others leave it out.", "The hull is built from a list of measured and predicted phases of these elements, in the same method. Most of those were relaxed by a learned potential and then loosely by DFT, which in a few left the potential's cell as it was.", "The formation energy is relative to bcc K, hcp Zn and grey Sn.", "Our list of phases has no other structure of this formula, so none was compared."], "caution": "Some of these results are doubtful; see the notes after them.", "values": {"formation_energy_eV_per_atom": -0.251, "energy_above_hull_meV_per_atom": 0, "cohesive_energy_eV_per_atom": 1.86, "band_gap_eV": 0.43, "gap_is_direct": false, "least_direct_gap_eV": 0.76, "density_g_per_cm3": 3.07, "volume_Å3_per_atom": 35.48, "magnetic_order": "none", "formation_energy_with_spin_orbit_eV_per_atom": -0.252, "band_gap_with_spin_orbit_eV": 0.44, "least_direct_gap_with_spin_orbit_eV": 0.77, "dimensions_of_bonding": 3, "is_polar": false, "nearest_neighbours_Å": {"Zn–Sn": 2.59, "K–K": 3.69}, "neighbours": {"K": "7 K at 3.69 to 4.46 Å, 4 Sn (1 at 3.69, 1 at 3.76 and 2 at 3.77 Å) and 4 Zn (2 at 3.77 and 2 at 4.12 Å)", "Zn": "2 Sn at 2.59 Å (180° apart), 2 Zn at 3.18 Å and 8 K (4 at 3.77 and 4 at 4.12 Å)", "Sn": "2 Zn at 2.59 Å (76° apart) and 8 K (2 at 3.69, 2 at 3.76 and 4 at 3.77 Å)"}, "lowest_mixture_of_other_formulas": [{"formula": "K6ZnSn2", "space_group": "C2/m", "share_of_atoms": 0.529, "formation_energy_eV_per_atom": -0.202, "structure_is_by_analogy": true}, {"formula": "KSn", "space_group": "I4_1/acd", "share_of_atoms": 0.265, "formation_energy_eV_per_atom": -0.374, "structure_is_from": "the Materials Project"}, {"formula": "KZn13", "space_group": "Fm-3c", "share_of_atoms": 0.206, "formation_energy_eV_per_atom": -0.105, "structure_is_from": "the Materials Project"}], "energy_above_that_mixture_meV_per_atom": -23}, "structure": {"cell": {"a": 10.882, "b": 8.205, "c": 6.358}, "sites": [["K", "8g", 0.1693, 0.3514, 0.25], ["Zn", "4a", 0, 0, 0], ["Sn", "4c", 0, 0.7513, 0.25]], "relaxed_in": "r²SCAN", "before_relaxation": {"source": "a calculated one, made by putting other elements into a structure from the Materials Project or the Crystallography Open Database and relaxing it with the learned potential PET-OMat", "space_group": "Cmcm", "cell": {"a": 10.972, "b": 8.323, "c": 6.369}, "sites": [["K", "8g", 0.1723, 0.3523, 0.25], ["Zn", "4a", 0, 0, 0], ["Sn", "4c", 0, 0.7474, 0.25]]}}, "notes_on_the_results": {"notes": ["With a gap as narrow as this crystal's, r²SCAN can put the wrong valley lowest, as it does in Ge.", "The relaxed crystal is itself among the listed phases, one built by analogy with a form of K₂CdSn.", "No moments survive from a start with parallel spins.", "The band gap is indirect, from the zone-boundary point k = (1, 0, 0) to a point near k = (0, 0.08, 0). The least direct gap lies at a point near k = (1, 0.2, 0). Here k is in the reciprocal axes of the conventional cell.", "In r²SCAN, a gap as narrow as this crystal's is often half the real one, or less."]}, "run_times": {"relaxation_and_ground_state": ["The learned potential PET-MAD, first guess at the structure, which DFT may not use (8 atoms): 11 s on 4 vCPUs (AMD EPYC).", "r²SCAN single point, 3 runs (8 atoms): from 11 s (36 k-points) to 19 s (192 k-points) on 4 vCPUs (Intel Xeon), summing to 47 s.", "r²SCAN relaxation (8 atoms, 72 k-points, 6 steps): 21 s on 4 vCPUs (Intel Xeon).", "r²SCAN relaxation (8 atoms, 144 k-points, 4 steps): 6 s on 16 vCPUs (AMD EPYC).", "r²SCAN single point with band energies (8 atoms, 105 k-points, bands at 96 k-points): 5 s on 16 vCPUs (AMD EPYC).", "r²SCAN single point with band energies, 2 runs (8 atoms, 105 k-points): 16 s (bands at 15 k-points) and 19 s (bands at 7 k-points) on 4 vCPUs (Intel Xeon).", "r²SCAN+SOC single point with band energies (8 atoms, 36 k-points, bands at 13 k-points): 13 s on 16 vCPUs (Intel Xeon).", "Together these used 14 vCPU-minutes."]}}